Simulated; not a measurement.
{"formula": "Au6ZnAl", "space_group": "P-6m2", "property": "optical response and colour of a metal", "method": {"name": "r²SCAN", "program": "dft", "known_error": "In our tests on 21 metals, its reflectance near 633 nm missed the measured one by 4 percentage points in the median, but by 19 to 28 in copper, TiN and AuAl₂, and in an earlier test by 38 in VN."}, "notes": ["The spectrum is that of independent particles, without local fields or spin–orbit coupling. The free electrons' damping isn't calculated, but taken as 0.1 eV. The transitions between bands are smeared by 0.1 eV, and their lifetimes, which would smooth peaks and dips, are left out.", "A reflectance is a flat surface's at normal incidence, and the colour is that of its mirror reflection in daylight. They and ε are means over polarisations. The film is free-standing and has that mean ε, and the sunlight is AM1.5G. The sphere is far smaller than the wavelength, and a value for a range is a mean over photon energy. The dip is the lowest clear local minimum from 390 to 750 nm, and its place is only rough.", "r²SCAN puts the filled d bands of Au too high, so any transitions from them begin too low, in a true metal by some tenths of an eV.", "The lowest plasmon is taken as the first energy at which ε₁ rises through zero with an ε₂ under 2, or under 5 if that zero is sharp."], "values": {"unscreened_plasma_energy_of_free_electrons_eV": 7.57, "least_unscreened_plasma_energy_over_polarisations_eV": 6.93, "polarisation_of_plasmon_and_onset": "along c", "lowest_plasmon_eV": null, "interband_onset_eV": null, "reflectance_percent": {"450 nm": 42, "550 nm": 74, "633 nm": 83, "650 nm": 84}, "permittivity_at_633_nm": {"ε1": -15, "ε2": 6.1}, "dip_in_reflectance": {"wavelength_nm": 460, "reflectance_percent": 41}, "interband_ε2": {"0.5 eV": 83, "0.75 eV": 52, "1 eV": 29, "1.25 eV": 11, "1.5 eV": 9.1, "2 eV": 5.2, "3 eV": 10, "5 eV": 4.7}, "plasmonic_quality_−ε1/ε2_at_633_nm": 2.4, "colour_CIELAB": {"L*": 88, "a*": 2, "b*": 27, "C*": 27}, "sunlight_absorbed_by_an_opaque_piece_percent": 22, "daylight_through_a_10_nm_film_percent": 50, "width_of_hyperbolic_range_eV": 0.0, "absorption_of_a_small_sphere_in_water_um2_per_um3": {"400 to 700 nm": 27, "700 to 1350 nm": 1.6}, "mean_interband_ε2_from_800_to_2500_nm": 33}, "structure": {"cell": {"a": 5.73, "c": 4.692}, "sites": [["Au", "3j", 0.4967, 0.5033, 0], ["Au", "3k", 0.836, 0.164, 0.5], ["Zn", "1a", 0, 0, 0], ["Al", "1d", "1/3", "2/3", 0.5]], "relaxed_in": "r²SCAN", "starting_structure": "a calculated one from the Open Quantum Materials Database"}, "ground_state": {"method": "r²SCAN", "program": "dft", "energy_above_hull_meV_per_atom": 40, "magnetic_order": "none"}, "notes_on_the_results": {"notes": ["The free electrons' plasma energy is 7.57 eV (6.9 across c and 8.7 along c). The plasmon is given for light polarised along c, where the crystal conducts best. That polarisation's ε₁ first rises through zero at 5.42 eV, but with an ε₂ of 3.8 that is too damped to count as a plasmon. With such a loss a zero counts only if its width is under a fifth of its energy, and this one's width is 2.73 eV. That polarisation has no plasmon up to 23 eV.", "Up to 8 eV, the mean ε₂ of the transitions between bands has a local peak of 10 at 3.1 eV. For light polarised along c, the ε₂ of the transitions between bands is already over 1 at 0.3 eV, the lowest energy that is looked at, so no onset is given.", "At 633 nm, depending on the polarisation, it reflects 82% across c and 85% along c, a contrast of 3 points.", "Between 0.5 and 5 eV, a small sphere of it in water absorbs with its most prominent peak at 2.44 eV, where its cross-section for each volume is 50 μm² per μm³ and ε is −3.2 + 4.6i for the polarisation that absorbs most. By 5 eV that cross-section has risen further, to 85. The sphere's plasmon needs ε₁ near −3.5 and a small ε₂.", "From 2.62 eV to 2.87 eV, ε₁ is negative for one polarisation and positive for another, and that is the widest of several such stretches. But to count as hyperbolic it has to be larger in size than ε₂ in both, and no such range is 0.05 eV wide. Within that stretch it comes nearest at 2.72 eV, where ε is 0.65 + 8.6i across c and −3.1 + 7.0i along c."]}, "run_times": {"this_property": ["r²SCAN single point with independent-particle optics (8 atoms, 576 k-points, 108 bands, k·p interpolation between the k-points): 67 s on 4 vCPUs (AMD EPYC)."]}}